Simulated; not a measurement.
{"formula": "Li2TlInCl6", "space_group": "R-3", "property": "effective masses", "method": {"name": "r²SCAN+rVV10 without spin–orbit coupling or phonons, as the bare bands' conductivity masses, averaged over each edge's carriers at 300 K", "program": "The DFT code and BoltzTraP2 26.3.1", "known_error": "In our tests against HSE06 with spin–orbit coupling, r²SCAN's mean masses were 8% off for the electrons of 12 semiconductors and 13% off for the holes of nine, which were mostly too light."}, "notes": ["A carrier's mass is the harmonic mean over directions.", "The distance to the next band is the least at one k-point, among the states within 0.1 eV of the edge.", "Spin–orbit coupling on its heavy atoms can change the masses markedly.", "Coordinates of k are in the reciprocal axes of the conventional cell.", "The remaining notes are on the crystal's structure and ground state.", "Without spin–orbit coupling, the gap in r²SCAN+rVV10 of a halide of Tl or Pb is typically about 10% too narrow."], "structure": {"cell": {"a": 6.372, "c": 22.523}, "sites": [["Li", "6c", 0, 0, 0.1702], ["Tl", "3a", 0, 0, 0], ["In", "3b", 0, 0, 0.5], ["Cl", "18f", -0.0029, 0.327, 0.5626]], "relaxed_in": "r²SCAN+rVV10", "starting_structure": "a calculated one from the Alexandria database"}, "values": {"electron_mass_mₑ": 0.75, "electron_masses_by_direction_mₑ": {"in the ab plane": 0.93, "along c": 0.54}, "electron_density_of_states_mass_mₑ": 0.75, "effective_density_of_conduction_states_at_300_K_per_cm3": 1.6e+19, "conduction_bottom_at": "zone-boundary point k = (0, 0, 1.5)", "distance_to_the_next_conduction_band_eV": 1.83, "hole_mass_mₑ": 1.8, "hole_masses_by_direction_mₑ": {"in the ab plane": 3.2, "along c": 0.99}, "hole_density_of_states_mass_mₑ": 5.1, "effective_density_of_valence_states_at_300_K_per_cm3": 2.9e+20, "valence_top_at": "zone-boundary point k = (0, 0.5, 1)", "distance_to_the_next_valence_band_eV": 0.46}, "ground_state": {"method": "r²SCAN+rVV10", "program": "dft", "energy_above_hull_meV_per_atom": 20, "magnetic_order": "none"}, "run_times": {"this_property": ["r²SCAN+rVV10 single point with band energies (10 atoms, 36 k-points, bands at 43 k-points): 12 s on 4 vCPUs (AMD EPYC).", "r²SCAN+rVV10 single point with band energies, 4 runs (10 atoms, 36 k-points): from 5 s (bands at 259 k-points) to 11 s (bands at 320 k-points) on 16 vCPUs (AMD EPYC), summing to 34 s.", "BoltzTraP2, band interpolation and Boltzmann transport (10 atoms, 2 bands, 547 irreducible k-points): 4 s on 4 vCPUs (Intel Xeon).", "Together these used 10 vCPU-minutes."]}}